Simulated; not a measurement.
{"formula": "BaLa2Ti3O10", "space_group": "Cmcm", "property": "Seebeck coefficient against doping and temperature", "of": {"carriers": "holes"}, "method": {"name": "Boltzmann equation at a constant relaxation time, on r²SCAN's bands with spin–orbit coupling", "program": "The DFT code and BoltzTraP2 26.3.1", "known_error": "In our only tests with gaps over 1 eV in r²SCAN, on three oxides and TiCoSb, whose gaps reach 2.2 eV, it fell short of all 14 measured coefficients, typically by a third. Our checks add no k-points between the lines that a note describes, so a value can occasionally be off by several times what they show, above all where many bands cross near an edge, as in a supercell."}, "notes": ["Each mass is that of one parabolic band with as many holes and the same conductivity or Seebeck coefficient.", "While one sign of carrier conducts, the coefficient depends on how the relaxation time changes with energy, and not on its length. The second set of values has scattering in proportion to the density of states, which in doped crystals missed measurements by more, nearly always falling short, and sometimes had the wrong sign.", "Doping only moves the Fermi level in the static crystal's bands, which is crude at 10²¹ per cm³. Phonon drag and polarons are left out, and whether the crystal can be so doped or so heated isn't calculated.", "The remaining notes are on the crystal's structure and ground state.", "The gap in r²SCAN is typically 20 to 30% too narrow, by our tests."], "caution": "Some of these results are doubtful; see the notes after them.", "values": {"net_doping_per_cm3": [1e+18, 1e+19, 1e+20, 1e+21], "seebeck_coefficient_microvolt_per_K": {"300 K": [714, 516, 319, 138], "600 K": [794, 595, 398, 204], "900 K": [837, 638, 440, 244]}, "seebeck_coefficient_with_scattering_by_density_of_states_microvolt_per_K": {"300 K": [662, 463, 267, 98], "600 K": [753, 555, 358, 168], "900 K": [802, 603, 405, 211]}, "seebeck_coefficient_by_axis_microvolt_per_K": {"a": {"300 K": [703, 505, 308, 126], "600 K": [776, 578, 380, 185], "900 K": [819, 621, 423, 227]}, "b": {"300 K": [779, 580, 381, 184], "600 K": [851, 652, 454, 257], "900 K": [892, 694, 496, 298]}, "c": {"300 K": [743, 544, 348, 166], "600 K": [826, 628, 430, 236], "900 K": [862, 663, 465, 267]}}, "conductivity_over_relaxation_time_1e18_per_ohm_m_s": {"300 K": [0.0095, 0.095, 0.93, 7.7], "600 K": [0.0065, 0.065, 0.64, 5.9], "900 K": [0.0051, 0.051, 0.5, 4.7]}, "conductivity_over_relaxation_time_by_axis_1e18_per_ohm_m_s": {"a": {"300 K": [0.021, 0.21, 2.0, 16], "600 K": [0.013, 0.13, 1.3, 11], "900 K": [0.0091, 0.091, 0.91, 8.3]}, "b": {"300 K": [0.00026, 0.0026, 0.026, 0.28], "600 K": [0.00028, 0.0028, 0.028, 0.29], "900 K": [0.00029, 0.0029, 0.029, 0.29]}, "c": {"300 K": [0.0073, 0.073, 0.72, 6.7], "600 K": [0.0064, 0.064, 0.64, 6.2], "900 K": [0.0058, 0.058, 0.57, 5.6]}}, "fermi_level_below_the_valence_band_top_eV": {"300 K": [-0.16, -0.1, -0.04, 0.03], "600 K": [-0.38, -0.26, -0.14, -0.01], "900 K": [-0.61, -0.43, -0.25, -0.07]}, "conductivity_mass_in_electron_masses": {"300 K": [3.0, 3.0, 3.0, 3.7], "600 K": [4.3, 4.3, 4.4, 4.8], "900 K": [5.6, 5.6, 5.6, 5.9]}, "seebeck_mass_in_electron_masses": {"300 K": [5.5, 5.5, 5.5, 5.4], "600 K": [5.1, 5.1, 5.1, 5.0], "900 K": [4.8, 4.8, 4.7, 4.6]}, "highest_power_factor_over_relaxation_time_1e10_W_per_m_K2_s": {"300 K": 15, "600 K": 24, "900 K": 28}, "doping_at_that_power_factor_per_cm3": {"300 K": 6e+20, "600 K": 1e+21, "900 K": 1e+21}, "seebeck_coefficient_at_that_power_factor_microvolt_per_K": {"300 K": 172, "600 K": 204, "900 K": 244}, "gap_of_these_bands_eV": 2.53}, "structure": {"cell": {"a": 3.914, "b": 28.37, "c": 7.679}, "sites": [["Ba", "4c", 0, 0.2589, 0.25], ["La", "4c", 0, 0.4266, 0.25], ["La", "4c", 0, 0.579, 0.25], ["Ti", "4a", 0, 0, 0], ["Ti", "8f", 0, 0.1473, 0.5039], ["O", "4b", 0, 0.5, 0], ["O", "4c", 0, 0.1456, 0.25], ["O", "4c", 0, 0.875, 0.25], ["O", "4c", 0, 0.9865, 0.25], ["O", "8f", 0, 0.0669, 0.0424], ["O", "8f", 0, 0.2081, 0.5433], ["O", "8f", 0, 0.367, 0.0064]], "relaxed_in": "r²SCAN", "starting_structure": "a calculated one from the Materials Project"}, "ground_state": {"method": "r²SCAN", "program": "dft", "energy_above_hull_meV_per_atom": 0, "magnetic_order": "none"}, "notes_on_the_results": {"notes": ["The bands have a gap of 2.53 eV, against a gap of 2.53 eV without spin–orbit coupling. r²SCAN puts empty f bands too low and filled ones too high, so these results would be unreliable if the narrow f bands of La lay near a band edge, which this calculation doesn't tell.", "The sums count the calculated bands' states within 1.2 eV of the band edges, with BoltzTraP2's limit on the Fermi function's argument (fd._FD_XMAX) set to 60. For the second set, our script finds the mean squared velocity at each energy in bins of 0.005 meV, on up to eight randomly shifted k-meshes.", "BoltzTraP2 interpolated the bands from 386 k-points that symmetry leaves distinct, and misses further points near the edges by about 2 meV. The crystal's lattice planes lie up to 14.2 Å apart, so each k-point near a band edge was put on a line of 16 across the zone, at right angles to those planes. As a check, the sums were repeated with lines of half as many, and with a Fourier series that is smoother from one line to the next, each time with other random shifts. That changes the given tables of Seebeck coefficients and conductivities by 5% or less, with a coefficient's size taken as at least 86 μV/K and at most 500.", "The values without an axis are for grains of all orientations side by side. It can conduct under 5% as well along b as it does at best, so the coefficient there is of little use.", "The highest power factor is sought among the dopings of 10¹⁷ to 10²¹ per cm³ that give the coefficient the carriers' own sign, and leave the Fermi level within 0.5 eV of the gap. At 600 and 900 K it is still rising at one of those limits.", "The remaining notes are on the crystal's structure and ground state.", "The crystal's relaxation began in space group Cmc2_1 with 32 atoms in the primitive cell, and ended within 0.03 Å of the higher symmetry of space group Cmcm."]}, "run_times": {"this_property": ["r²SCAN+SOC single point with band energies, 3 runs (32 atoms, 36 k-points): from 36 s (bands at 15 k-points) to 2.9 min (bands at 34 k-points) on 16 vCPUs, summing to 5.3 min.", "r²SCAN+SOC single point with band energies, 2 runs (32 atoms, 36 k-points): 8.3 min (bands at 147 k-points) and 9.2 min (bands at 146 k-points) on 16 vCPUs (Intel Xeon).", "BoltzTraP2, band interpolation and Boltzmann transport, 3 runs (32 atoms, 28 bands): from 19 s (214 irreducible k-points) to 27 s (386 irreducible k-points) on 4 vCPUs (AMD EPYC), summing to 73 s.", "Together these used 6.1 vCPU-hours."]}}